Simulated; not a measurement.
{"formula": "TiV6Cr2", "space_group": "C2/m", "property": "Bader charges", "method": {"name": "r²SCAN, with Bader's analysis of the density", "program": "our DFT code", "known_error": "In our tests on over 100 crystals, our DFT code's and VASP's mean charges of an element differed by 0.01 e in the median, and by about 0.3 e at most, in perchlorates, where our DFT code's match a calculation with all the electrons."}, "notes": ["Sites are numbered by element in the order of the structure's list, and are given only where an element's atoms differ by 0.05 e or more.", "A Bader charge is not an oxidation state: in a salt it's usually smaller, and in an alloy it also counts how the atoms share the space.", "Our own script averages the atoms' charges, and gives any maximum of the density on a bond between two like atoms of a non-metal or metalloid to those atoms.", "Electrons between the atoms, as in an electride, count as an atom's unless the density has a maximum there.", "The remaining notes are on the crystal's structure and ground state.", "r²SCAN puts the magnetic metals Cr, Fe and Co too low in energy beside many of their compounds, so one that has been made can seem unstable, most of all where that element is among its competing phases."], "caution": "The crystal's structure or ground state is in some doubt; see the notes after the results.", "structure": {"cell": {"a": 9.454, "b": 2.958, "c": 9.019, "beta": 108.12}, "sites": [["Ti", "2a", 0, 0, 0], ["V", "4i", 0.0078, 0, 0.3331], ["V", "4i", 0.3226, 0, 0.1205], ["V", "4i", 0.3324, 0, 0.4397], ["Cr", "4i", 0.3276, 0, 0.7691]], "relaxed_in": "r²SCAN", "starting_structure": "a calculated one from the Alexandria database"}, "values": {"mean_charges_e": {"Ti": 0.93, "V": 0.1, "Cr": -0.77}, "charges_of_unlike_sites_e": {"V1": 0.13, "V2": -0.01, "V3": 0.18}, "mean_basin_volumes_Å3": {"Ti": 11.2, "V": 13.1, "Cr": 15.2}}, "ground_state": {"method": "r²SCAN", "program": "our DFT code", "energy_above_hull_meV_per_atom": 45, "magnetic_order": "ferrimagnetic", "kind_of_order_is_decided_in_this_method": false}, "notes_on_the_results": {"notes": ["The remaining notes are on the crystal's structure and ground state.", "The magnetic order is undecided, since the lowest states are too close to rank with confidence. DFT often gives a metal weak moments that the real one lacks, so this one's may not be real."]}, "run_times": {"this_property": ["Our DFT code, r²SCAN single point with Bader charges (9 atoms, 960 k-points, spin-polarised): 1.7 min on 16 vCPUs (AMD EPYC)."]}}